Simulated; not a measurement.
{"formula": "Sr2SeS", "space_group": "R-3m", "property": "infrared spectrum", "method": {"name": "r²SCAN+rVV10, from the harmonic vibrations at Γ and the Born charges, with the response to a field in r²SCAN", "program": "dft", "known_error": "In our tests of r²SCAN on 200 measured infrared and Raman lines of 41 crystals, half of the frequencies were within 1.6% and nine in ten within 7%, soft ones worst, but no intensity was compared with a measurement."}, "notes": ["By symmetry, the optical modes are A1g + Eg, seen in Raman spectra alone; and 2A2u + 2Eu, seen in infrared spectra alone.", "Only a few kinds of bond are examined in naming a mode's motion, so it may also stretch others.", "The lines are at their harmonic, transverse frequencies. Stability away from Γ wasn't calculated. Intensities are areas, averaged over directions and for a mole of the formula as it's written. A relative one has the largest as 100, and is null where symmetry forbids the line. Brackets give the direction of the field that is absorbed. Only the main shares of the kinetic energy are given.", "The remaining notes are on the crystal's structure and ground state.", "The gap in r²SCAN+rVV10 is typically 20 to 30% too narrow, by our tests."], "values": {"infrared_active_lines": 4, "strongest_line_cm-1": 185, "its_intensity_km_per_mol": 556, "total_intensity_km_per_mol": 1097, "highest_polar_longitudinal_frequency_cm-1": 269, "lines": [{"frequency_cm-1": 106, "symmetry": "Eg", "relative_intensity": null, "raman_active": true, "kinetic_energy": "Sr 100%"}, {"frequency_cm-1": 134, "symmetry": "Eu (⊥ c)", "relative_intensity": 31, "raman_active": false, "kinetic_energy": "Se 72%, Sr 23%", "motion": "stretches Sr–Se"}, {"frequency_cm-1": 149, "symmetry": "A2u (∥ c)", "relative_intensity": 39, "raman_active": false, "kinetic_energy": "Se 63%, Sr 35%", "motion": "stretches Sr–Se"}, {"frequency_cm-1": 176, "symmetry": "A1g", "relative_intensity": null, "raman_active": true, "kinetic_energy": "Sr 100%"}, {"frequency_cm-1": 185, "symmetry": "Eu (⊥ c)", "relative_intensity": 100, "raman_active": false, "kinetic_energy": "S 84%, Sr 16%", "motion": "stretches Sr–S"}, {"frequency_cm-1": 216, "symmetry": "A2u (∥ c)", "relative_intensity": 27, "raman_active": false, "kinetic_energy": "S 87%", "motion": "stretches Sr–S"}]}, "structure": {"cell": {"a": 4.332, "c": 21.243}, "sites": [["Sr", "6c", 0, 0, 0.2473], ["Se", "3a", 0, 0, 0], ["S", "3b", 0, 0, 0.5]], "relaxed_in": "r²SCAN+rVV10", "starting_structure": "a calculated one from the Materials Project"}, "ground_state": {"method": "r²SCAN+rVV10", "program": "dft", "energy_above_hull_meV_per_atom": 6, "magnetic_order": "none"}, "notes_on_the_results": {"notes": ["The Born charges, as means over directions and each element's atoms, are 2.35 for Sr, −2.28 for Se and −2.42 for S."]}, "run_times": {"this_property": ["r²SCAN+rVV10 finite-difference Γ-point phonons with their ground state (4 atoms, 108 k-points): 15 s on 4 vCPUs (AMD EPYC).", "r²SCAN DFPT permittivity and Born charges with their ground state (4 atoms, 108 k-points, further k-points of its own for the field's response): 9 s on 4 vCPUs (Intel Xeon 6975P-C).", "Together these used 96 vCPU-seconds."]}}